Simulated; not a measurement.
{"formula": "CaIr3Ge2", "space_group": "P6/mmm", "property": "orbital make-up of the electronic states", "method": {"name": "r²SCAN, with Löwdin's projections of the states", "program": "our DFT code", "known_error": "In our tests on 61 crystals, our DFT code and VASP agreed within 0.05 eV on a centre and 1 point on a share nine times in ten, but another choice of orbitals often changes a share by 10 to 60% of itself, and typically moves a centre by 0.1 eV, or by 0.3 for an early metal's d and 0.7 for a metal's p."}, "notes": ["Our DFT code projects the states on free atoms' orbitals, made orthogonal by Löwdin's method, and our own script averages over energy, so counts and shares are approximate.", "A shell's centre is the mean energy of the middle 80% of its filled states, over all its element's atoms, and its marks are the means around their 10% and 90% points. Its count includes its share of the bonds, so a formally empty shell has one too.", "Energies are from the Fermi level, and states are counted down to −12 eV, or −17 for Ge 4s and Ge 4p. A shell may have gaps between its marks, so its centre is a mean and needn't be a level. Weight in a distant band can pull a mark far out, and the centre too.", "Densities of states are of both spins, and are converged to about 5%, except beside narrow peaks and in dips. Those at the Fermi level are averaged over about 0.1 eV, so beside a steep edge they take in its tail.", "The rest of the states lies in shells that aren't named, such as most elements' outer s, or in no orbital, as between the atoms. Most metals' empty p shells aren't projected on, so their neighbours' counts and shares take in part of that weight.", "The empty d shell of Ca is projected on for the shares, and not for the counts.", "The d shell of Ca is wide enough to take in part of the neighbours' states, so its weight at the Fermi level can be too high.", "These states are calculated without spin–orbit coupling, which would split Ir 5d."], "values": {"filled_shells": {"Ir 5d": {"electrons_per_atom": 8.2, "centre_eV": -2.84, "lower_mark_eV": -5.7, "upper_mark_eV": -0.9}, "Ge 4s": {"electrons_per_atom": 1.4, "centre_eV": -9.94, "lower_mark_eV": -11.7, "upper_mark_eV": -4.3}, "Ge 4p": {"electrons_per_atom": 2.9, "centre_eV": -4.56, "lower_mark_eV": -7.3, "upper_mark_eV": -1.3}}, "states_at_the_fermi_level_per_eV_per_atom": 0.4, "mean_states_per_eV_per_atom_in_ranges_from_the_fermi_level": {"−1.5 to 0 eV": 0.83, "−0.3 to 0 eV": 0.34, "0 to 0.3 eV": 0.4, "0 to 1.5 eV": 0.28}, "shares_at_the_fermi_level_percent": {"Ir 5d": 59, "Ge 4p": 21, "Ca 3d": 6, "Ge 4s": 4, "the rest": 11}, "states_at_the_fermi_level_per_eV_per_atom_of_its_element": {"Ca 3d": 0.14, "Ir 5d": 0.48, "Ge 4s": 0.045, "Ge 4p": 0.25}}, "structure": {"cell": {"a": 5.622, "c": 3.775}, "sites": [["Ca", "1a", 0, 0, 0], ["Ir", "3g", 0.5, 0, 0.5], ["Ge", "2c", "1/3", "2/3", 0]], "relaxed_in": "r²SCAN", "starting_structure": "a calculated one from the Alexandria database"}, "ground_state": {"method": "r²SCAN", "program": "our DFT code", "energy_above_hull_meV_per_atom": 59, "magnetic_order": "none"}, "notes_on_the_results": {"notes": ["Within 1.5 eV of the Fermi level the density of states, per eV and atom and averaged over about 0.1 eV, is highest (1.34) at −1.35 eV. It stays above half of that from −2.93 to −0.58 eV, which reaches beyond those 1.5 eV. Within 1.5 eV of the Fermi level it is lowest (0.18) at +0.55 eV."]}, "run_times": {"this_property": ["Our DFT code, r²SCAN single point with density of states, 2 runs (6 atoms, 490 k-points, 3,332-point k-mesh for the density of states): 19 to 21 s each on 4 vCPUs (AMD EPYC).", "Of these, the runs added for the analysis of the shells (methods run: r²SCAN) used 76 vCPU-seconds.", "Of these, the runs added for the analysis of the Fermi level (methods run: r²SCAN) used 84 vCPU-seconds.", "A calculation may also rest on runs that weren't added for it."]}}